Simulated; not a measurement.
{"formula": "La6Rh2PtN", "space_group": "R3", "property": "orbital make-up of the electronic states", "method": {"name": "r²SCAN, with Löwdin's projections of the states", "program": "our DFT code", "known_error": "In our tests on 61 crystals, our DFT code and VASP agreed within 0.05 eV on a centre and 1 point on a share nine times in ten, but another choice of orbitals often changes a share by 10 to 60% of itself, and typically moves a centre by 0.1 eV, or by 0.3 for an early metal's d and 0.7 for a metal's p."}, "notes": ["Our DFT code projects the states on free atoms' orbitals, made orthogonal by Löwdin's method, and our own script averages over energy, so counts and shares are approximate.", "A shell's centre is the mean energy of the middle 80% of its filled states, over all its element's atoms, and its marks are the means around their 10% and 90% points. Its count includes its share of the bonds, so a formally empty shell has one too.", "What a shell has below the lowest energy that is counted, as in the 2s bands of N, O and F, is left out, so its count can be short.", "Energies are from the Fermi level, and states are counted down to −12 eV. A shell may have gaps between its marks, so its centre is a mean and needn't be a level. Weight in a distant band can pull a mark far out, and the centre too.", "Densities of states are of both spins, and are converged to about 5%, except beside narrow peaks and in dips. Those at the Fermi level are averaged over about 0.1 eV, so beside a steep edge they take in its tail.", "The rest of the states lies in shells that aren't named, such as most elements' outer s, or in no orbital, as between the atoms. Most metals' empty p shells aren't projected on, so their neighbours' counts and shares take in part of that weight.", "The d shell of La is wide enough to take in part of the neighbours' states, so its weight in the filled states and at the Fermi level can be too high.", "The f shell of La is empty in the free atom, so its count is mixed in from other states, and its weight in the filled states and at the Fermi level depends much on the projection.", "These states are calculated without spin–orbit coupling, which would split Pt 5d."], "structure": {"cell": {"a": 7.05, "c": 19.639}, "sites": [["La", "9b", 0.0042, 0.7031, 0], ["La", "9b", 0.0137, 0.3136, 0.1601], ["Rh", "3a", 0, 0, 0.4125], ["Rh", "3a", 0, 0, 0.8983], ["Pt", "3a", 0, 0, 0.587], ["N", "3a", 0, 0, 0.0861]], "relaxed_in": "r²SCAN", "starting_structure": "a calculated one from the Alexandria database"}, "values": {"filled_shells": {"La 5d": {"electrons_per_atom": 1.9, "centre_eV": -2.13, "lower_mark_eV": -3.9, "upper_mark_eV": -0.3}, "La 4f": {"electrons_per_atom": 0.2, "centre_eV": -2.23, "lower_mark_eV": -3.6, "upper_mark_eV": -0.3}, "Rh 4d": {"electrons_per_atom": 8.3, "centre_eV": -2.74, "lower_mark_eV": -3.3, "upper_mark_eV": -2.2}, "Pt 5d": {"electrons_per_atom": 8.9, "centre_eV": -3.74, "lower_mark_eV": -4.1, "upper_mark_eV": -2.8}, "N 2p": {"electrons_per_atom": 4.0, "centre_eV": -2.91, "lower_mark_eV": -3.8, "upper_mark_eV": -1.9}}, "states_at_the_fermi_level_per_eV_per_atom": 0.8, "mean_states_per_eV_per_atom_in_ranges_from_the_fermi_level": {"−1.5 to 0 eV": 0.49, "−0.3 to 0 eV": 0.58, "0 to 0.3 eV": 0.89, "0 to 1.5 eV": 1.18}, "shares_at_the_fermi_level_percent": {"La 5d": 68, "La 4f": 7, "Rh 4d": 5, "Pt 5d": 1, "N 2p": 1, "the rest": 18}, "states_at_the_fermi_level_per_eV_per_atom_of_its_element": {"La 5d": 0.91, "La 4f": 0.088, "Rh 4d": 0.2, "Pt 5d": 0.1, "N 2p": 0.09}}, "ground_state": {"method": "r²SCAN", "program": "our DFT code", "energy_above_hull_meV_per_atom": 96, "magnetic_order": "none"}, "notes_on_the_results": {"notes": ["Within 1.5 eV of the Fermi level the density of states, per eV and atom and averaged over about 0.1 eV, is highest (1.57) at +1.45 eV. Within 1.5 eV of the Fermi level it is lowest (0.057) at −1.30 eV."]}, "run_times": {"this_property": ["Our DFT code, r²SCAN single point with density of states (10 atoms, 6×6×6 k-mesh, 11×11×11 k-mesh for the density of states): 66 s on 16 vCPUs (AMD EPYC)."]}}